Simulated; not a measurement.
{"subject": "A step of wet etching: the Ge–Ge bond of Ge(OGeH₃)(GeH₃)₂–GeH₃, attacked in water by HF₂⁻, with 3 further water molecules", "context": "The cluster is a free molecule that stands for one site of germanium under its native oxide, with no lattice to hold it. The etchant is met in buffered and dilute HF. Clusters and etchants are crossed systematically, so this needn't be a workable etch, and one step's rate isn't a film's etch rate.", "cluster_smiles": "[GeH3][O][Ge:1]([GeH3])([GeH3])[GeH3:2]", "etchant_smiles": "[F-:3].F", "numbered_atoms": "1 is the centre, 2 leaves it, and 3 or an atom like it attacks. Protons on N, O, S and halogens are free to move, so the names are of the starting forms.", "total_charge": -1, "method": {"search": "A learned potential (OrbMol-v2), with a correction for the solvent that we fitted to DFT, searched at random for the complexes, intermediates and saddles, with protons passing directly or by way of the other molecules. It kept only paths on which the named etchant breaks the named bond, though a water may bind the centre too, and which leave the cluster's other bonds whole. So an attack by another of the molecules, on another bond or on a capping group may be faster. Most of that search ran on a quicker network that we taught to copy the potential, which then refined the lowest. All structures are closed shells, so no path by way of radicals, or of the solid's own electrons and holes, was searched.", "structures_and_vibrations": "B3LYP-D4 in PySCF, in a C-PCM continuum of water with SMD's radii (but at least 2 Å for metals), then converged the lowest candidates, followed each saddle downhill to both its ends by relaxations in short steps, and gave the vibrations, by differences of its forces. Its basis is def2-SVP on H to F, and def2-TZVP on heavier atoms without the main groups' f functions, with diffuse functions on N, chalcogens and halogens. Every structure, vibration and energy here is from DFT or beyond. ", "energies": "Final energies are single points by PySCF, in the def2-TZVPD basis with density fitting, in SMD's continuum of water at 25 °C, with SMD18's radii for Br and I and at least 2 Å for each metal. Elements past Kr have def2's scalar-relativistic core potentials, and there is no other relativity, no spin–orbit coupling and no counterpoise correction. The second continuum is C-PCM, with 1.2 times the van der Waals radii (1.32 Å for H, and at least 2.4 Å for metals) and no surface tensions. The values in a vacuum are on the same structures. There most ions with two or more negative charges don't bind their last electrons, which only the basis holds in.", "charges_and_bond_orders": "Charges, Wiberg's bond orders (both in intrinsic atomic orbitals) and frontier levels are ωB97M-V's in SMD. Atoms are numbered by their lines in that point's own structure, and angles are in degrees.", "free_energies": "A free energy adds to each method's energy the zero-point and thermal terms of a rigid rotor and harmonic oscillator, with Grimme's free-rotor entropy for soft modes, at 1 mol/L. Each state is the lowest arrangement that was found for it, with no symmetry number or entropy of conformers, so values are for one bond. Changes of conformer and of hydrogen bonds, the moves of protons away from an intermediate's centre or within the reactants' and products' complexes, and a metal's uptake of water are all taken to be fast.", "barriers_and_rates": "The barrier is the largest rise in free energy along the path, from the separate reactants, their complex, or any intermediate that is reached before that rise's top. B3LYP-D4, with estimated thermal terms, judges which minima off the path are so reached. But where such a minimum seemed deep enough to raise the barrier, and its way in lay within about 30 kJ/mol of that top, ωB97M-V at 25 °C settles it for all methods. Every method's barrier is along the path that is lowest by ωB97M-V, which needn't be its own lowest. Rates are Eyring's, with no tunnelling or recrossing. The continuum is that of pure water at 25 °C at every temperature, which is a rough stand-in for a hot or concentrated bath, and its own entropy is counted in the energy. Bringing molecules together costs a gas's entropy here, so a barrier from the separate reactants probably grows too fast with temperature, by roughly 15 kJ/mol in 100 K, and these rates give no reliable activation energy."}, "known_errors": "These calculations missed their check against measurements, in every method. On 31 measured rates of molecules in water, ωB97M-V's barriers are 13 kJ/mol (17%) off on average, which is over a hundredfold in rate. It orders 49 of 53 clearly different pairs of molecules' rates rightly, but its differences are about as far off as the measured ones are large. Against 19 etch rates of Si, Ge and their compounds, each taken as one site's barrier, it's 27 kJ/mol (30%) off, and orders only 16 of 21 clear pairs rightly, so it doesn't predict selectivities. Its 22 activation energies are 30 kJ/mol (51%) too low on average. No molecule tested an oxidation, fluoride's attack on Si, or any bond of Si or Ge but Si–O, and nothing tested HfO₂, ZrO₂, a low-k film or any III–V compound but AlN. For bonds of Ge, ωB97M-V rightly makes SiGe slower than Si in TMAH, but with a barrier 40 kJ/mol (46%) too high. That of Ge in H₂O₂ is 57 (83%) too high, which wrongly makes it slower than Si there, though it really etches far faster. In our own tests, three new searches in place of the one, with an earlier and less thorough way of following them up, moved 102 barriers by 4 kJ/mol (6%) on average, 13 of them by over 10, and by at most 26. Converging and vibrating the structures again in a triple-zeta basis on every atom moved 21 smaller cases' barriers by 1.2 kJ/mol (1.4%) on average, and by at most 4. The forces leave out the grid's response. Adding it, on a finer grid, moved 34 structures' free energies by 0.3 kJ/mol on average (0.4% of a typical barrier), and by at most 3.", "separate_reactants": {"about": "The zero of every level is the cluster alone at 1 mol/L, and the etchant together with its waters at 1 mol/L, each in the continuum. The etchant's waters are arranged as in a further search, for forms with fewer hydrogen bonds, whose softer vibrations lower the free energy. ", "cluster": {"centre": "Ge3", "centre's_charge": 0.45, "centre's_neighbours": [{"atoms": "Ge3–Ge6", "group": "GeH₃, which leaves", "length_ang": 2.45, "bond_order": 0.95, "charge": 0.25}, {"atoms": "Ge3–O2", "group": "O(Ge)", "length_ang": 1.835, "bond_order": 0.74, "charge": -0.94, "hydrogen_bonds_accepted": 0, "angle_from_the_leaving_atom": 108}, {"atoms": "Ge3–Ge4", "group": "GeH₃", "length_ang": 2.442, "bond_order": 0.96, "charge": 0.28, "angle_from_the_leaving_atom": 113}, {"atoms": "Ge3–Ge5", "group": "GeH₃", "length_ang": 2.449, "bond_order": 0.95, "charge": 0.25, "angle_from_the_leaving_atom": 112}], "highest_filled_eV": -8.904, "lowest_empty_eV": 1.01}, "etchant_with_its_waters": {"molecules": "HF₂⁻ + 3 H₂O", "highest_filled_eV": -11.33, "imaginary_modes_counted_as_real_per_cm": ["52i"]}}, "mechanism": "direct: no adduct of the new group was found to lie on the path", "lowest_path_found": [{"point": "the reactants' complex", "molecules": "Ge₅H₁₂O + HF₂⁻ + 3 H₂O", "free_energy_at_25_C_kJ_per_mol": {"ωB97M-V": 32.9, "PBE0-D3(BJ)": 30.8, "r²SCAN-D4": 26.8, "LC-ωPBE-D3(BJ)": 34.6, "ωB97M-V in C-PCM": 37.0}, "energy_without_thermal_terms_by_ωB97M-V_kJ_per_mol": -43.1, "centre": "Ge3", "centre's_charge": 0.43, "centre's_neighbours": [{"atoms": "Ge3–Ge6", "group": "GeH₃, which leaves", "length_ang": 2.449, "bond_order": 0.95, "charge": 0.26}, {"atoms": "Ge3–O2", "group": "O(Ge)", "length_ang": 1.852, "bond_order": 0.7, "charge": -0.88, "hydrogen_bonds_accepted": 2, "angle_from_the_leaving_atom": 107}, {"atoms": "Ge3–Ge4", "group": "GeH₃", "length_ang": 2.447, "bond_order": 0.95, "charge": 0.26, "angle_from_the_leaving_atom": 113}, {"atoms": "Ge3–Ge5", "group": "GeH₃", "length_ang": 2.441, "bond_order": 0.96, "charge": 0.28, "angle_from_the_leaving_atom": 112}]}, {"point": "saddle 1", "what": "Between the two ends of its descents, Ge3–F7 forms and Ge3–Ge6 breaks.", "unstable_mode_per_cm": "35i", "that_mode_mostly_changes": ["Ge3–Ge6"], "free_energy_at_25_C_kJ_per_mol": {"ωB97M-V": 127.3, "PBE0-D3(BJ)": 134.5, "r²SCAN-D4": 125.6, "LC-ωPBE-D3(BJ)": 150.8, "ωB97M-V in C-PCM": 130.5}, "energy_without_thermal_terms_by_ωB97M-V_kJ_per_mol": 53.5, "centre": "Ge3", "centre's_charge": 0.89, "centre's_neighbours": [{"atoms": "Ge3–Ge6", "group": "GeH₃, which leaves", "length_ang": 3.61, "bond_order": 0.11, "charge": -0.4}, {"atoms": "Ge3–O2", "group": "O(Ge)", "length_ang": 1.825, "bond_order": 0.74, "charge": -0.88, "hydrogen_bonds_accepted": 2, "angle_from_the_leaving_atom": 95}, {"atoms": "Ge3–Ge4", "group": "GeH₃", "length_ang": 2.445, "bond_order": 0.94, "charge": 0.29, "angle_from_the_leaving_atom": 75}, {"atoms": "Ge3–Ge5", "group": "GeH₃", "length_ang": 2.452, "bond_order": 0.93, "charge": 0.28, "angle_from_the_leaving_atom": 74}, {"atoms": "Ge3–F7", "group": "F", "length_ang": 1.864, "bond_order": 0.52, "charge": -0.6, "hydrogen_bonds_accepted": 1, "angle_from_the_leaving_atom": 168}]}, {"point": "intermediate 1", "what": "an intermediate with the bond broken and a new group on the centre", "molecules": "Ge₄H₉OF + GeH₃⁻ + HF + 3 H₂O", "free_energy_at_25_C_kJ_per_mol": {"ωB97M-V": 117.8, "PBE0-D3(BJ)": 122.3, "r²SCAN-D4": 114.3, "LC-ωPBE-D3(BJ)": 139.2, "ωB97M-V in C-PCM": 118.1}, "energy_without_thermal_terms_by_ωB97M-V_kJ_per_mol": 50.8, "centre": "Ge3", "centre's_charge": 0.9, "centre's_neighbours": [{"atoms": "Ge3–Ge6", "group": "GeH₃, which leaves", "length_ang": 3.886, "bond_order": 0.04, "charge": -0.36}, {"atoms": "Ge3–O2", "group": "O(Ge)", "length_ang": 1.809, "bond_order": 0.76, "charge": -0.89, "hydrogen_bonds_accepted": 1, "angle_from_the_leaving_atom": 74}, {"atoms": "Ge3–Ge4", "group": "GeH₃", "length_ang": 2.447, "bond_order": 0.94, "charge": 0.28, "angle_from_the_leaving_atom": 76}, {"atoms": "Ge3–Ge5", "group": "GeH₃", "length_ang": 2.452, "bond_order": 0.93, "charge": 0.28, "angle_from_the_leaving_atom": 87}, {"atoms": "Ge3–F7", "group": "F", "length_ang": 1.859, "bond_order": 0.52, "charge": -0.6, "hydrogen_bonds_accepted": 1, "angle_from_the_leaving_atom": 170}]}, {"point": "saddle 2", "what": "Between the two ends of its descents, H28 moves from O10 to Ge6.", "unstable_mode_per_cm": "1011i", "that_mode_mostly_changes": ["O10–H28", "Ge6–H28"], "free_energy_at_25_C_kJ_per_mol": {"ωB97M-V": 132.5, "PBE0-D3(BJ)": 134.7, "r²SCAN-D4": 120.1, "LC-ωPBE-D3(BJ)": 146.1, "ωB97M-V in C-PCM": 142.5}, "energy_without_thermal_terms_by_ωB97M-V_kJ_per_mol": 67.9, "centre": "Ge3", "centre's_charge": 0.95, "centre's_neighbours": [{"atoms": "Ge3–Ge6", "group": "GeH₃, which leaves", "length_ang": 4.092, "bond_order": 0, "charge": -0.16}, {"atoms": "Ge3–O2", "group": "O(Ge)", "length_ang": 1.821, "bond_order": 0.73, "charge": -0.89, "hydrogen_bonds_accepted": 2, "angle_from_the_leaving_atom": 90}, {"atoms": "Ge3–Ge4", "group": "GeH₃", "length_ang": 2.452, "bond_order": 0.93, "charge": 0.27, "angle_from_the_leaving_atom": 72}, {"atoms": "Ge3–Ge5", "group": "GeH₃", "length_ang": 2.449, "bond_order": 0.93, "charge": 0.29, "angle_from_the_leaving_atom": 72}, {"atoms": "Ge3–F7", "group": "F", "length_ang": 1.823, "bond_order": 0.58, "charge": -0.6, "hydrogen_bonds_accepted": 0, "angle_from_the_leaving_atom": 170}], "other_changing_bonds": [{"atoms": "Ge6–H28", "length_ang": 1.898, "bond_order": 0.5}, {"atoms": "O10–H28", "length_ang": 1.209, "bond_order": 0.42}]}, {"point": "the products' complex", "molecules": "Ge₄H₉OF₂⁻ + GeH₄ + 3 H₂O", "free_energy_at_25_C_kJ_per_mol": {"ωB97M-V": 19.9, "PBE0-D3(BJ)": 49.0, "r²SCAN-D4": 24.1, "LC-ωPBE-D3(BJ)": 34.6, "ωB97M-V in C-PCM": 20.3}, "energy_without_thermal_terms_by_ωB97M-V_kJ_per_mol": -53.0, "centre": "Ge3", "centre's_charge": 0.96, "centre's_neighbours": [{"atoms": "Ge3–Ge6", "group": "GeH₄, which leaves", "length_ang": 4.624, "bond_order": 0, "charge": 0.39}, {"atoms": "Ge3–O2", "group": "O(Ge)", "length_ang": 1.827, "bond_order": 0.72, "charge": -0.89, "hydrogen_bonds_accepted": 1}, {"atoms": "Ge3–Ge4", "group": "GeH₃", "length_ang": 2.444, "bond_order": 0.93, "charge": 0.26}, {"atoms": "Ge3–Ge5", "group": "GeH₃", "length_ang": 2.441, "bond_order": 0.93, "charge": 0.26}, {"atoms": "Ge3–F7", "group": "F", "length_ang": 2.003, "bond_order": 0.36, "charge": -0.66, "hydrogen_bonds_accepted": 1}, {"atoms": "Ge3–F8", "group": "F", "length_ang": 1.989, "bond_order": 0.37, "charge": -0.65, "hydrogen_bonds_accepted": 1}]}], "barrier": {"at_25_C_kJ_per_mol": {"ωB97M-V": 132.5, "PBE0-D3(BJ)": 134.7, "r²SCAN-D4": 125.6, "LC-ωPBE-D3(BJ)": 150.8, "ωB97M-V in C-PCM": 142.5}, "range_over_the_methods_kJ_per_mol": 25.2, "that_range_as_percent_of_ωB97M-V's_barrier": 19, "by_ωB97M-V_it_runs": "from the separate reactants to saddle 2", "its_parts_by_ωB97M-V_kJ_per_mol": {"energy_in_a_vacuum": 51.2, "the_continuum": 16.7, "zero_point_energy": -0.9, "thermal_enthalpy": -5.5, "minus_T_times_entropy": 71.1}, "the_same_rise_by_the_structures'_B3LYP-D4_kJ_per_mol": 135.8}, "rates": [{"celsius": 25, "barrier_by_ωB97M-V_kJ_per_mol": 132.5, "log10_of_the_rate_per_second_with_1_mol_per_L_of_etchant": {"ωB97M-V": -10.4, "PBE0-D3(BJ)": -10.8, "r²SCAN-D4": -9.2, "LC-ωPBE-D3(BJ)": -13.6, "ωB97M-V in C-PCM": -12.2}, "log10_of_the_dilute_rate_constant_from_the_separate_reactants_by_ωB97M-V_L_per_mol_s": -10.4}, {"celsius": 80, "barrier_by_ωB97M-V_kJ_per_mol": 144.9, "log10_of_the_rate_per_second_with_1_mol_per_L_of_etchant": {"ωB97M-V": -8.6, "PBE0-D3(BJ)": -8.9, "r²SCAN-D4": -7.5, "LC-ωPBE-D3(BJ)": -11.3, "ωB97M-V in C-PCM": -10.0}}], "another_path": {"mechanism": "associative: the centre takes a new group, and the bond breaks afterwards", "points": ["the reactants' complex", {"point": "held point 1", "what": "No lower saddle was found for this part, in which Ge3–F7 forms. In its place this is the structure relaxed with Ge3–F7 held apart, from which DFT falls to the bonded side when it's let go.", "force_left_on_that_bond_eV_per_ang": 0.11, "free_energy_at_25_C_kJ_per_mol": {"ωB97M-V": 65.1, "PBE0-D3(BJ)": 69.3, "r²SCAN-D4": 67.8, "LC-ωPBE-D3(BJ)": 65.0, "ωB97M-V in C-PCM": 83.1}, "energy_without_thermal_terms_by_ωB97M-V_kJ_per_mol": -6.3, "centre": "Ge3", "centre's_charge": 0.4, "centre's_neighbours": [{"atoms": "Ge3–Ge6", "group": "GeH₃, which leaves", "length_ang": 2.452, "bond_order": 0.96, "charge": 0.27}, {"atoms": "Ge3–O2", "group": "O(Ge)", "length_ang": 1.889, "bond_order": 0.65, "charge": -0.85, "hydrogen_bonds_accepted": 2, "angle_from_the_leaving_atom": 104}, {"atoms": "Ge3–Ge4", "group": "GeH₃", "length_ang": 2.447, "bond_order": 0.96, "charge": 0.28, "angle_from_the_leaving_atom": 115}, {"atoms": "Ge3–Ge5", "group": "GeH₃", "length_ang": 2.444, "bond_order": 0.96, "charge": 0.3, "angle_from_the_leaving_atom": 113}, {"atoms": "Ge3–F7", "group": "F", "length_ang": 3.366, "bond_order": 0, "charge": -0.74, "hydrogen_bonds_accepted": 2, "angle_from_the_leaving_atom": 85}]}, {"point": "intermediate 2", "what": "an adduct", "molecules": "Ge₅H₁₂OF⁻ + HF + 3 H₂O", "free_energy_at_25_C_kJ_per_mol": {"ωB97M-V": 41.8, "PBE0-D3(BJ)": 50.6, "r²SCAN-D4": 44.1, "LC-ωPBE-D3(BJ)": 45.5, "ωB97M-V in C-PCM": 48.7}, "energy_without_thermal_terms_by_ωB97M-V_kJ_per_mol": -26.2, "centre": "Ge3", "centre's_charge": 0.43, "centre's_neighbours": [{"atoms": "Ge3–Ge6", "group": "GeH₃, which leaves", "length_ang": 2.439, "bond_order": 0.96, "charge": 0.28}, {"atoms": "Ge3–O2", "group": "O(Ge)", "length_ang": 1.968, "bond_order": 0.53, "charge": -0.86, "hydrogen_bonds_accepted": 2, "angle_from_the_leaving_atom": 99}, {"atoms": "Ge3–Ge4", "group": "GeH₃", "length_ang": 2.437, "bond_order": 0.96, "charge": 0.28, "angle_from_the_leaving_atom": 119}, {"atoms": "Ge3–Ge5", "group": "GeH₃", "length_ang": 2.434, "bond_order": 0.97, "charge": 0.29, "angle_from_the_leaving_atom": 116}, {"atoms": "Ge3–F7", "group": "F", "length_ang": 2.383, "bond_order": 0.16, "charge": -0.67, "hydrogen_bonds_accepted": 2, "angle_from_the_leaving_atom": 82}]}, {"point": "held point 2", "what": "No lower saddle was found for this part, in which Ge3–Ge6 breaks. In its place this is the structure relaxed with Ge3–Ge6 held apart, from which DFT falls to the bonded side when it's let go.", "force_left_on_that_bond_eV_per_ang": 0.11, "free_energy_at_25_C_kJ_per_mol": {"ωB97M-V": 133.3, "PBE0-D3(BJ)": 143.7, "r²SCAN-D4": 133.8, "LC-ωPBE-D3(BJ)": 158.2, "ωB97M-V in C-PCM": 133.7}, "energy_without_thermal_terms_by_ωB97M-V_kJ_per_mol": 65.2, "centre": "Ge3", "centre's_charge": 0.92, "centre's_neighbours": [{"atoms": "Ge3–Ge6", "group": "GeH₃, which leaves", "length_ang": 3.996, "bond_order": 0.06, "charge": -0.45}, {"atoms": "Ge3–O2", "group": "O(Ge)", "length_ang": 1.833, "bond_order": 0.71, "charge": -0.88, "hydrogen_bonds_accepted": 2, "angle_from_the_leaving_atom": 178}, {"atoms": "Ge3–Ge4", "group": "GeH₃", "length_ang": 2.449, "bond_order": 0.94, "charge": 0.28, "angle_from_the_leaving_atom": 74}, {"atoms": "Ge3–Ge5", "group": "GeH₃", "length_ang": 2.45, "bond_order": 0.93, "charge": 0.26, "angle_from_the_leaving_atom": 73}, {"atoms": "Ge3–F7", "group": "F", "length_ang": 1.818, "bond_order": 0.58, "charge": -0.6, "hydrogen_bonds_accepted": 0, "angle_from_the_leaving_atom": 79}], "other_imaginary_modes_counted_as_real_per_cm": ["15i"]}, "intermediate 1", "saddle 2", "the products' complex"], "barrier_at_25_C_kJ_per_mol": {"ωB97M-V": 133.3, "PBE0-D3(BJ)": 143.7, "r²SCAN-D4": 133.8, "LC-ωPBE-D3(BJ)": 158.2, "ωB97M-V in C-PCM": 142.5}}, "other_minima": [{"point": "intermediate 3", "what": "an adduct", "molecules": "Ge₅H₁₃OF + F⁻ + 3 H₂O", "free_energy_at_25_C_kJ_per_mol": {"ωB97M-V": 42.3, "PBE0-D3(BJ)": 51.8, "r²SCAN-D4": 45.4, "LC-ωPBE-D3(BJ)": 46.4, "ωB97M-V in C-PCM": 53.6}, "energy_without_thermal_terms_by_ωB97M-V_kJ_per_mol": -30.1, "centre": "Ge3", "centre's_charge": 0.43, "centre's_neighbours": [{"atoms": "Ge3–Ge6", "group": "GeH₃, which leaves", "length_ang": 2.442, "bond_order": 0.97, "charge": 0.28}, {"atoms": "Ge3–O2", "group": "OH(Ge)", "length_ang": 2.137, "bond_order": 0.36, "charge": -0.83, "hydrogen_bonds_accepted": 0, "angle_from_the_leaving_atom": 93}, {"atoms": "Ge3–Ge4", "group": "GeH₃", "length_ang": 2.438, "bond_order": 0.96, "charge": 0.28, "angle_from_the_leaving_atom": 120}, {"atoms": "Ge3–Ge5", "group": "GeH₃", "length_ang": 2.44, "bond_order": 0.97, "charge": 0.29, "angle_from_the_leaving_atom": 117}, {"atoms": "Ge3–F7", "group": "F", "length_ang": 2.111, "bond_order": 0.29, "charge": -0.63, "hydrogen_bonds_accepted": 2, "angle_from_the_leaving_atom": 88}]}], "net_reaction": {"about": "That bond's reaction with the neutral reagent, between separate molecules in the continuum with no explicit water, each at 1 mol/L but for water, which is pure. Against eight measured equilibria, ωB97M-V's net reactions are 28 kJ/mol (109%) too favourable for the four in which HF replaces a borate's OH, and 6 (47%) off on average for the rest. Against the NBS tables (Wagman et al., J. Phys. Chem. Ref. Data 11, Suppl. 2, 1982), ωB97M-V in SMD hydrates a lone HF 14 kJ/mol (43%) too weakly, and a water 4 kJ/mol (16%) too strongly, which by itself makes the side with HF too high.", "smiles": "F + [GeH3][O][Ge]([GeH3])([GeH3])[GeH3] >> [F][Ge]([GeH3])([GeH3])[O][GeH3] + [GeH4]", "free_energy_at_25_C_kJ_per_mol": {"ωB97M-V": -48.7, "PBE0-D3(BJ)": -32.4, "r²SCAN-D4": -48.0, "LC-ωPBE-D3(BJ)": -41.0, "ωB97M-V in C-PCM": -44.9}, "energy_without_thermal_terms_by_ωB97M-V_kJ_per_mol": -35.2}, "other_saddles_or_held_points": {"about": "These are the structures' own B3LYP-D4 energies, with no thermal terms, above the reactants' complex. None is on the paths above.", "list": [{"between": ["the reactants' complex", "intermediate 3"], "is_a_saddle": false, "energy_kJ_per_mol": 43.6, "changing_bonds_ang": ["Ge–F 3.37"]}, {"between": ["intermediate 3", "intermediate 2"], "is_a_saddle": true, "energy_kJ_per_mol": 43.9, "changing_bonds_ang": ["O–H 1.28", "F–H 1.21", "O–H 1.15", "O–H 1.14"]}, {"between": ["the products' complex", "an intermediate with the bond broken and a new group on the centre"], "is_a_saddle": true, "energy_kJ_per_mol": 135.3, "changing_bonds_ang": ["Ge–H 1.94", "O–H 1.17"]}, {"between": ["intermediate 1", "an intermediate with the bond broken and a new group on the centre"], "is_a_saddle": true, "energy_kJ_per_mol": 149.5, "changing_bonds_ang": ["O–H 1.24", "Ge–F 2.17", "F–H 1.60", "O–H 1.18"]}, {"between": ["the reactants' complex", "the products' complex"], "is_a_saddle": true, "energy_kJ_per_mol": 151.1, "changing_bonds_ang": ["Ge–Ge 2.87", "Ge–F 2.00", "Ge–H 2.29", "F–H 0.97"]}, {"between": ["intermediate 1", "an intermediate with the bond broken and a new group on the centre"], "is_a_saddle": true, "energy_kJ_per_mol": 152.7, "changing_bonds_ang": ["Ge–F 2.29", "F–H 1.47", "O–H 1.54", "O–H 1.03", "O–H 1.20", "O–H 1.22", "O–H 1.02"]}, {"between": ["the products' complex", "a side reaction's product"], "is_a_saddle": true, "energy_kJ_per_mol": 158.9, "changing_bonds_ang": ["O–Ge 2.29", "O–H 1.04", "Ge–H 1.78", "O–H 1.33", "O–H 1.50"]}]}, "starts_in_the_search": 28441, "series": ["Ge–GeH₃, with GeH₃ or OGeH₃ on the centre, in which what changes is the number of OGeH₃ groups on the centre", "Ge(OGeH₃)(GeH₃)₂–GeH₃ with each etchant"], "structures_ang": {"the separate cluster": ["Ge 2.387 -1.507 -0.501", "O 1.353 -0.585 0.665", "Ge -0.249 0.225 0.286", "Ge -0.897 1.212 2.424", "Ge -1.813 -1.510 -0.451", "Ge 0.155 1.908 -1.448", "H 3.630 -1.904 0.311", "H 1.597 -2.738 -0.983", "H 2.737 -0.577 -1.678", "H -2.254 1.930 2.282", "H 0.157 2.238 2.891", "H -1.028 0.118 3.505", "H -3.243 -0.932 -0.512", "H -1.806 -2.697 0.536", "H -1.444 -2.039 -1.852", "H -1.063 2.850 -1.552", "H 0.382 1.256 -2.827", "H 1.399 2.751 -1.096"], "the reactants' complex": ["Ge 0.991 -2.159 0.455", "O 0.240 -0.511 0.211", "Ge -0.828 0.337 1.463", "Ge -2.744 -1.132 1.862", "Ge -1.477 2.443 0.413", "Ge 0.561 0.675 3.451", "F 1.196 -1.802 -3.532", "F 3.032 -0.608 -2.881", "O -0.896 -0.577 -2.336", "O 2.098 1.136 -1.032", "O 0.191 1.957 -2.956", "H 2.330 -2.105 -0.291", "H 0.021 -3.185 -0.153", "H 1.164 -2.357 1.969", "H -3.696 -0.480 2.885", "H -2.277 -2.492 2.423", "H -3.518 -1.381 0.551", "H -0.242 3.293 0.060", "H -2.344 3.227 1.421", "H -2.307 2.194 -0.860", "H -0.003 1.846 4.283", "H 0.600 -0.581 4.345", "H 2.003 1.020 3.023", "H 2.119 -1.209 -3.211", "H -0.569 -0.535 -1.408", "H -0.185 -1.071 -2.806", "H 1.444 0.585 -0.541", "H 2.505 0.508 -1.671", "H -0.319 1.124 -2.842", "H 0.910 1.840 -2.297"], "saddle 1": ["Ge -0.630 -0.659 2.844", "O -0.194 0.000 1.186", "Ge 0.824 -0.839 -0.076", "Ge 1.412 0.725 -1.861", "Ge 0.314 -3.232 -0.222", "Ge -1.858 -1.145 -2.472", "F 2.407 -0.878 0.908", "F -1.348 3.540 -0.393", "O -2.169 1.291 -0.099", "O 0.672 2.649 1.463", "O 3.309 1.700 1.563", "H -2.147 -0.464 2.961", "H -0.210 -2.136 2.860", "H 0.156 0.193 3.849", "H 1.450 -0.057 -3.183", "H 2.815 1.289 -1.556", "H 0.393 1.867 -1.936", "H 0.409 -3.666 -1.693", "H -1.101 -3.485 0.321", "H 1.348 -4.004 0.621", "H -2.736 -2.465 -2.276", "H -2.893 -0.428 -3.462", "H -0.941 -1.740 -3.630", "H -1.708 2.582 -0.309", "H -1.495 0.848 0.483", "H -2.111 0.730 -0.912", "H 0.348 1.723 1.399", "H 0.150 3.126 0.793", "H 2.447 2.162 1.481", "H 3.087 0.774 1.347"], "intermediate 1": ["Ge -1.460 -0.485 2.462", "O -0.156 -0.098 1.243", "Ge 0.736 -1.215 0.135", "Ge 1.496 -0.024 -1.862", "Ge -0.077 -3.528 0.163", "Ge -2.564 -0.306 -1.705", "F 2.292 -1.339 1.145", "F 2.329 2.993 0.208", "O 0.091 2.502 0.819", "O -1.789 2.937 -1.067", "O 3.810 0.984 1.411", "H -2.726 -0.858 1.678", "H -0.947 -1.651 3.322", "H -1.611 0.820 3.253", "H 1.283 -0.967 -3.059", "H 2.993 0.306 -1.719", "H 0.679 1.260 -2.054", "H 0.896 -4.398 0.983", "H -0.130 -4.024 -1.291", "H -1.479 -3.571 0.792", "H -1.299 -1.168 -1.197", "H -3.635 -1.342 -1.118", "H -2.546 -0.968 -3.166", "H 1.316 2.778 0.457", "H 0.016 1.518 0.978", "H -0.567 2.702 0.099", "H -2.098 2.015 -1.287", "H -1.417 3.272 -1.898", "H 3.275 0.173 1.311", "H 3.290 1.683 0.965"], "saddle 2": ["Ge 2.905 -1.536 -1.207", "O 1.559 -0.770 -0.221", "Ge 0.367 -1.651 0.837", "Ge -0.977 -3.172 -0.539", "Ge -0.431 -0.071 2.529", "Ge -2.690 0.532 -0.785", "F 1.505 -2.758 1.734", "F 0.830 3.191 -0.481", "O -1.480 3.919 0.548", "O 0.236 1.107 -1.654", "O 2.460 1.657 0.982", "H 4.112 -1.677 -0.270", "H 3.148 -0.532 -2.340", "H 2.383 -2.892 -1.702", "H -0.141 -4.432 -0.827", "H -2.253 -3.554 0.229", "H -1.334 -2.458 -1.851", "H -0.804 1.255 1.857", "H -1.658 -0.691 3.219", "H 0.702 0.133 3.551", "H -2.882 -0.592 0.306", "H -3.827 0.107 -1.796", "H -3.443 1.715 -0.045", "H 0.482 2.001 -1.187", "H -0.606 3.640 0.167", "H -2.077 3.178 0.351", "H 0.746 0.404 -1.165", "H -0.915 0.884 -1.355", "H 1.880 2.283 0.486", "H 2.201 0.781 0.631"], "the products' complex": ["Ge 1.254 -1.137 1.846", "O 0.210 -0.182 0.706", "Ge 0.751 0.324 -0.964", "Ge 0.265 2.606 -1.693", "Ge 1.824 -1.425 -2.286", "Ge -2.107 -3.121 0.200", "F 2.475 0.917 -0.136", "F -1.035 -0.242 -1.634", "O 1.696 2.821 1.672", "O -1.076 1.841 1.860", "O -2.962 1.057 -0.236", "H 2.046 -0.159 2.727", "H 0.257 -1.956 2.681", "H 2.175 -2.036 1.005", "H 1.564 3.426 -1.820", "H -0.414 2.552 -3.078", "H -0.683 3.329 -0.719", "H 3.338 -1.516 -2.011", "H 1.617 -1.113 -3.784", "H 1.175 -2.789 -1.984", "H -0.586 -3.258 0.034", "H -2.763 -2.915 -1.176", "H -2.665 -4.410 0.833", "H 2.025 2.139 1.046", "H 0.756 2.589 1.802", "H -0.619 1.037 1.487", "H -1.347 1.586 2.754", "H -2.430 -1.929 1.113", "H -2.446 1.407 0.516", "H -2.295 0.559 -0.761"], "held point 1": ["Ge -0.204 0.577 -3.347", "O -0.865 0.855 -1.651", "Ge -0.147 0.050 -0.100", "Ge 2.139 0.916 -0.003", "Ge -1.666 0.834 1.648", "Ge -0.340 -2.354 -0.543", "F 0.761 -0.909 2.996", "F -1.535 3.189 -1.334", "O 1.928 1.200 3.827", "O 2.317 -2.646 1.975", "O -3.476 -0.218 -1.653", "H -1.442 0.363 -4.227", "H 0.691 -0.666 -3.255", "H 0.575 1.846 -3.717", "H 2.616 1.200 -1.443", "H 3.099 -0.095 0.646", "H 2.186 2.235 0.795", "H -0.942 1.764 2.637", "H -2.266 -0.361 2.413", "H -2.823 1.622 0.999", "H -0.768 -3.096 0.736", "H -1.420 -2.567 -1.626", "H 0.986 -2.953 -1.052", "H -1.265 2.232 -1.451", "H 1.994 1.791 3.063", "H 1.462 0.378 3.475", "H 1.699 -1.951 2.365", "H 2.566 -2.287 1.111", "H -2.592 0.210 -1.666", "H -3.270 -1.164 -1.621"], "intermediate 2": ["Ge -0.193 0.460 -3.243", "O -0.883 0.843 -1.592", "Ge -0.128 0.098 0.066", "Ge 2.090 1.106 -0.010", "Ge -1.744 1.009 1.643", "Ge -0.350 -2.279 -0.434", "F 0.741 -0.760 2.113", "F -1.415 3.190 -1.391", "O 1.758 0.861 3.880", "O 2.576 -2.603 2.004", "O -3.432 -0.268 -1.529", "H -1.328 -0.181 -4.054", "H 0.976 -0.511 -3.014", "H 0.268 1.797 -3.843", "H 2.305 1.845 -1.350", "H 3.190 0.037 0.138", "H 2.253 2.133 1.131", "H -1.040 1.959 2.633", "H -2.382 -0.142 2.449", "H -2.874 1.792 0.943", "H -1.075 -2.998 0.722", "H -1.171 -2.488 -1.727", "H 1.027 -2.947 -0.633", "H -1.194 2.194 -1.467", "H 2.127 1.590 3.361", "H 1.361 0.254 3.198", "H 1.871 -1.901 2.028", "H 2.443 -3.042 1.151", "H -2.546 0.163 -1.562", "H -3.231 -1.212 -1.609"], "held point 2": ["Ge -2.710 0.807 1.632", "O -1.308 0.625 0.462", "Ge -0.330 -0.902 0.192", "Ge 0.996 -0.542 -1.836", "Ge 0.558 -1.655 2.347", "Ge 1.662 -4.305 -0.455", "F -1.701 -2.014 -0.243", "F 2.615 1.329 0.850", "O 0.554 2.605 0.710", "O 0.076 3.767 -1.716", "O -1.911 1.895 -1.913", "H -3.982 0.802 0.773", "H -2.644 -0.385 2.598", "H -2.471 2.154 2.326", "H 2.433 -1.014 -1.574", "H 0.990 0.956 -2.187", "H 0.368 -1.353 -2.981", "H 0.343 -0.525 3.375", "H 2.060 -1.939 2.193", "H -0.184 -2.922 2.803", "H 3.188 -3.855 -0.231", "H 1.786 -5.584 0.511", "H 1.997 -5.146 -1.785", "H 1.758 1.865 0.773", "H -0.168 1.929 0.671", "H 0.481 3.082 -0.158", "H -0.667 3.133 -1.883", "H 0.754 3.533 -2.368", "H -2.810 2.244 -1.820", "H -1.734 1.416 -1.067"], "intermediate 3": ["Ge -2.112 2.502 -1.153", "O -1.735 0.727 -0.877", "Ge 0.194 -0.075 -0.422", "Ge 0.319 1.042 1.741", "Ge -0.595 -2.370 -0.670", "Ge 1.219 0.949 -2.387", "F 2.093 -0.870 0.046", "F -3.482 -0.364 0.397", "O -2.459 -1.282 2.592", "O 4.155 0.810 0.043", "O 2.117 -2.749 1.934", "H -3.156 2.892 -0.098", "H -0.772 3.226 -0.966", "H -2.648 2.621 -2.587", "H -0.976 1.816 2.057", "H 1.496 2.040 1.728", "H 0.577 0.012 2.858", "H -1.937 -2.440 -1.424", "H -0.762 -3.046 0.707", "H 0.461 -3.166 -1.466", "H 2.088 -0.102 -3.108", "H 0.152 1.472 -3.370", "H 2.126 2.130 -1.981", "H -2.500 0.247 -0.328", "H -2.847 -0.934 1.740", "H -1.600 -1.645 2.332", "H 3.386 0.190 0.045", "H 3.870 1.536 -0.531", "H 2.105 -2.049 1.238", "H 1.223 -3.122 1.909"]}, "run_times": ["search by a learned potential (OrbMol-v2) plus a model of solvation, 3 runs (30 atoms): 613 to 796 s each on 32 vCPUs (AMD EPYC).", "convergence of saddles, with the descents to their ends, by B3LYP-D4 in C-PCM water, in PySCF, 19 runs (30 atoms): 703 to 4,142 s each on 16 vCPUs (AMD EPYC, Intel Xeon).", "relaxation of the lowest candidates by B3LYP-D4 in C-PCM water, in PySCF, 9 runs (30 atoms): 121 to 2,448 s each on 16 vCPUs (AMD EPYC, Intel Xeon).", "vibrations by B3LYP-D4 in C-PCM water, in PySCF, 9 runs (30 atoms): 1,313 to 2,009 s each on 32 vCPUs (AMD EPYC, Intel Xeon).", "def2-TZVPD single points in PySCF, in four functionals in SMD water, and in ωB97M-V also in C-PCM and a vacuum, 13 runs (30 atoms): 888 to 1,672 s each on 8 vCPUs (AMD EPYC, Intel Xeon).", "search by a learned potential (OrbMol-v2) plus a model of solvation, 3 runs (12 to 18 atoms): 121 to 333 s each on 16 vCPUs (AMD EPYC, Intel Xeon).", "relaxation of the lowest candidates by B3LYP-D4 in C-PCM water, in PySCF, 2 runs (15 to 18 atoms): 295 to 352 s each on 8 vCPUs (AMD EPYC).", "vibrations by B3LYP-D4 in C-PCM water, in PySCF, 2 runs (15 to 18 atoms): 294 to 537 s each on 16 vCPUs (AMD EPYC, Intel Xeon).", "relaxation of the lowest candidates by B3LYP-D4 in C-PCM water, in PySCF, 3 runs (2 to 12 atoms): 12 to 105 s each on 4 vCPUs (AMD EPYC).", "vibrations by B3LYP-D4 in C-PCM water, in PySCF, 3 runs (2 to 12 atoms): 7 to 189 s each on 4 vCPUs (AMD EPYC).", "search by a learned potential (OrbMol-v2) plus a model of solvation, 2 runs (2 to 5 atoms): 11 to 15 s each on 4 vCPUs (AMD EPYC).", "def2-TZVPD single points in PySCF, in four functionals in SMD water, and in ωB97M-V also in C-PCM and a vacuum, 5 runs (2 to 18 atoms): 11 to 610 s each on 4 vCPUs (AMD EPYC, Intel Xeon)."]}